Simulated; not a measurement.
{"film": "amorphous Ga–Zn oxide (Ga:Zn = 5:1)", "defect": "an oxygen vacancy", "method": "Plane-wave PAW DFT in VASP 6.6.1, with the potentials In_d, Ga_d_GW, Zn, O and H, at 450 eV, in a periodic amorphous cell of about 72 metal atoms, made self-consistent at the one k-point (¼, ¼, ¼). Each run begins with a rough one in PBEsol, which in a charged cell gives a BRMIX warning, as it starts from neutral atoms. Every run is a single point at a structure that r²SCAN relaxed in our DFT code, in a cell that a learned potential had quenched. A defect's structure is a minimum from a search about one site. It needn't be the lowest there, nor its charge the stable one. The cell has one defect for about 100 O, and a uniform background cancels any charge. Its O are matched to the perfect film's by the least movement, which also names any vacant site, and a distance from the defect is from the nearest of that site and its H. r²SCAN and LAK are meta-GGAs, and HSE06 is a screened hybrid. A quadrupole coupling, as NMR sees it, is C_Q = eQV_zz/h, where V_zz is the largest principal value in size of the electric field gradient at the nucleus, with the atoms at rest and no spin. η is that tensor's asymmetry, from 0 to 1, and near 1 the sign of C_Q means little. Q is 2.85783 for ²H, −25.58 for ¹⁷O, 772 for ¹¹⁵In, 107 for ⁷¹Ga and 122 for ⁶⁷Zn, in mb (Pyykkö, Mol. Phys. 116, 1328, 2018), the last good to 8%. The cores are frozen, so their polarisation is left out. The atoms described are any H, any hydroxyl's O, the nearest metal to any H on metal and, where electrons are trapped, the nearby metal or pair of metals whose spheres gain most s electrons in r²SCAN. Beside an H, those must also match the metals that hold the electrons in our DFT code. If that leaves no O or no metal, the most changed one is added, which is that within 4 Å whose 1s level the defect moves most, up or down. In, Ga and Zn count as bonded to O within 2.65, 2.35 and 2.5 Å, and to H within 2.45, 2.2 and 2.25, and H to O within 1.3.", "film's_making": "The film is modelled by 8 cubic, periodic and stoichiometric cells of 174 atoms, with no surface and no hydrogen of their own. A learned potential cooled each from a melt, at 10 K/ps from 1,900 to 700 K, at no pressure. r²SCAN relaxed the cells to zero pressure, though a cube keeps a shear stress of about 1 GPa, and aged them: it put a vacancy (neutral, and +2) or a proton at each O, or a hydride beside each metal atom, relaxed, undid that and relaxed again, and kept any form that was over 0.04 eV lower with no O–O or metal–metal bond. A wider search can still find lower ones. A sputtered or ALD film isn't made so, and its structure may differ.", "known_errors": "Against PySCF's r²SCAN with all electrons in 11 small molecules, the gradients at In, Ga and Zn were on average 10 to 12% too small with the usual potentials, and 2 to 4% with semicore ones, which free the next s and p shells. With either they were about 4% too small at O, and 3% too large at H. In four cells of amorphous InGaZnO₄, semicore potentials raised In's by 10%, Ga's by 9% and Zn's by 4%. No value here is corrected for that. In five defects' cells with the usual potentials, a cutoff of 600 eV or four k-points moved an element's in r²SCAN by under 1% on average. No larger cell was tried, and no second code has repeated a film.", "lab_check": "Against seven measured couplings of Zn, Ga and O in crystalline oxides and hydroxides, r²SCAN's median miss was 20%, which misses our bar of 15%, LAK's 20% and HSE06's 18%. r²SCAN's were 20 to 26% too small at three Ga, 43% at the one Zn, and up to 17% too large at three O. With semicore potentials, which we tried afterwards, its median miss was 18%. We found none at In or H, or in a film.", "series": "Quadrupole couplings: oxygen vacancies in amorphous Ga–Zn oxide (Ga:Zn = 5:1)", "cell": {"name": "cell 1, site 154", "atoms_with_no_defect": "Ga60 Zn12 O102", "side_Å": 12.77, "film's_density_g/cm³": 5.2}, "charge": "+2", "metals_about_the_vacant_site_in_the_perfect_film": "Ga3", "atoms_within_4_Å_of_the_defect_or_described_below,_by_their_numbers_in_this_cell,_xyz_in_Å": "the vacant site: 0.00 0.00 0.00; Ga 50: -0.55 -0.79 2.04; Ga 53: 0.62 -1.74 -1.41; O 105: -1.18 -1.29 -1.75; O 74: 0.31 0.79 2.36; O 137: -2.58 0.30 0.29; Ga 31: -2.48 -1.39 -0.44; O 125: -1.70 -2.12 1.09; O 169: 0.54 -2.90 0.00; O 130: 2.15 -0.87 -1.85; Ga 19: -2.23 1.95 -0.52; O 117: -1.33 2.76 0.83; Zn 70: 0.22 2.73 1.88; O 123: 0.61 -2.04 2.69; O 96: -1.48 2.11 -2.27; O 72: -2.14 -0.51 3.00; O 163: 3.08 -2.11 0.59; O 75: 2.83 0.25 2.54; Ga 1: 1.77 -3.03 1.59; O 152: 2.97 2.49 -0.02; O 109: 1.19 1.98 -3.16", "about_this_form": ["The perfect film here is a lower form of the cell, to which the search for this defect led.", "The film doesn't go back once this defect is undone, so its changes include a lasting rearrangement."], "nuclei": [{"nucleus": "¹⁷O of atom 125", "is": "the most changed O within 4 Å", "neighbours_(and_how_many_O_each_metal_has)": "Ga at 1.87 Å (4 O), Ga at 1.96 Å (5 O), Ga at 2.00 Å (4 O), Ga at 2.25 Å (5 O)", "from_the_defect_Å": 2.92, "in_the_perfect_film": "Ga at 1.83 Å (4 O), Ga at 1.89 Å (5 O), Ga at 1.98 Å (5 O)", "moved_from_there_Å": 0.27, "in_the_perfect_film_in_r²SCAN": {"C_Q_MHz": 4.63, "η": 0.51}, "C_Q_MHz": {"r²SCAN": 3.25, "LAK": 3.19, "HSE06": 3.29}, "η": {"r²SCAN": 0.35, "LAK": 0.32, "HSE06": 0.39}}, {"nucleus": "⁶⁷Zn of atom 70", "is": "the most changed metal within 4 Å", "neighbours": "O at 1.87, 1.98, 2.00 and 2.47 Å; nearest metal Zn at 2.87 Å", "from_the_defect_Å": 3.32, "in_the_perfect_film": "O at 1.93, 2.07, 2.09, 2.11 and 2.39 Å; nearest metal Ga at 2.95 Å", "moved_from_there_Å": 0.45, "in_the_perfect_film_in_r²SCAN": {"C_Q_MHz": 32.4, "η": 0.34}, "C_Q_MHz": {"r²SCAN": 41.9, "LAK": 42.9, "HSE06": 42.4}, "η": {"r²SCAN": 0.63, "LAK": 0.61, "HSE06": 0.67}}], "other_atoms_within_4_Å": {"columns": "the atom (and its neighbours), its distance from the defect in Å, C_Q in MHz in the perfect film in r²SCAN, the same here in r²SCAN, LAK and HSE06, and η here in r²SCAN", "rows": ["Ga 50 (4 O) 2.25 17.0 35.3 35.3 36.6 0.23", "Ga 53 (4 O, was 5 O) 2.32 -17.7 -23.3 -23.3 -24.5 0.74", "O 105 (Ga3) 2.47 5.47 5.80 5.38 6.01 0.31", "O 74 (Ga2Zn) 2.50 5.65 6.87 6.50 7.00 0.56", "O 137 (Ga3) 2.62 6.41 5.41 5.07 5.60 0.36", "Ga 31 (4 O) 2.88 -7.8 -14.2 -14.3 -15.0 0.71", "O 169 (Ga3, was Ga4) 2.95 3.17 5.54 5.27 5.67 0.59", "O 130 (Ga3) 2.97 4.46 -4.51 -4.31 -4.57 0.99", "Ga 19 (4 O) 3.00 17.2 -16.0 -15.9 -16.7 0.81", "O 117 (GaZn2) 3.18 5.31 5.24 4.90 5.41 0.94", "O 123 (Ga2Zn) 3.43 6.33 6.03 5.74 6.16 0.39", "O 96 (Ga3) 3.43 6.76 6.63 6.24 6.83 0.55", "O 72 (Ga4, was Ga3) 3.72 -3.20 -2.84 -2.71 -2.96 0.54", "O 163 (Ga3) 3.78 5.37 5.44 5.08 5.65 0.38", "O 75 (Ga3) 3.81 6.27 6.84 6.41 7.02 0.19", "Ga 1 (5 O) 3.85 12.0 7.3 7.6 7.7 0.99", "O 152 (Ga3) 3.88 4.77 4.56 4.19 4.76 0.74", "O 109 (Ga3) 3.92 5.43 5.78 5.48 5.90 0.76"]}, "run_times": ["r²SCAN ground state, with core levels and field gradients, in VASP, 2 runs (173 to 174 atoms): 597 to 809 s each on 16 vCPUs (AMD EPYC).", "LAK ground state, with core levels and field gradients, in VASP (173 atoms): 793 s on 16 vCPUs (AMD EPYC).", "HSE06 ground state, with core levels and field gradients, in VASP (173 atoms): 3,157 s on 16 vCPUs (AMD EPYC)."]}